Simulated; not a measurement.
{"formula": "Sr2CoWO6", "space_group": "P-1", "property": "dielectric response", "method": {"name": "r²SCAN+U (U = 2.3 eV on Co and 3 eV on W) finite displacements for the vibrations and the Born charges, by forces and Berry phases, and HSE06 perturbation theory for the electronic permittivity, at 0 K, in its magnetic order", "program": "dft", "known_error": "In our tests of this method on magnetic insulators in which HSE06 gave a value, most of them with a U, the electronic permittivity was typically 5% from the measured one (12 crystals, whose mean errors reached 10%), and the static one typically 7% (15, many measured at room temperature, whose mean errors reached 21%)."}, "notes": ["Perturbation theory here doesn't take r²SCAN with spin, so the electronic permittivity is HSE06's, on the same structure.", "The indices and the reflectance, at normal incidence, hold well below the gap and above the vibrations, and the polarisability is by Clausius and Mossotti's relation. A single permittivity is a mean over directions, and the single index and the reflectance follow from the mean electronic permittivity. The principal indices are listed lowest first, and the birefringence is their spread.", "Tensors have x along a and y in the plane of a and b, and a Born tensor is that of the atom at its site's listed position, with a row for each direction of the field. An element's sites are numbered in the structure's order.", "The listed frequencies are harmonic, at Γ and transverse, with each degenerate set given once. Stability away from Γ wasn't calculated.", "The values leave out spin–orbit coupling.", "The remaining notes are on the crystal's structure and ground state.", "The crystal's structure is within 0.1 Å of space group C2/m.", "In our tests on oxides, the gap in r²SCAN with a U missed measured ones by 0.5 eV on average, and was about as often too wide as too narrow.", "r²SCAN+U can choose the wrong magnetic order, or give one to a crystal that really has none.", "With a U, an order of the d orbitals can distort a crystal far more than it really does."], "caution": "The crystal's structure or ground state is in some doubt; see the notes after the results.", "values": {"static_permittivity": 21.8, "electronic_permittivity": 4.37, "ionic_permittivity": 17.4, "refractive_index": 2.09, "principal_refractive_indices": [2.085, 2.091, 2.094], "birefringence": 0.009, "reflectance_below_the_gap": 0.124, "electronic_polarisability_Å3_per_formula_unit": 15.8, "static_permittivity_tensor": [[21.3, 1.3, 1.1], [1.3, 25.5, -2.1], [1.1, -2.1, 18.4]], "electronic_permittivity_tensor": [[4.37, 0, 0], [0, 4.35, 0.01], [0, 0.01, 4.38]], "born_charges_e": [{"site": "Sr", "mean": 2.56, "tensor": [[2.55, 0, 0.03], [0, 2.55, 0.02], [-0.11, 0.07, 2.59]]}, {"site": "Co", "mean": 2.67, "tensor": [[2.64, -0.01, -0.11], [-0.04, 2.69, 0], [0.16, -0.14, 2.68]]}, {"site": "W", "mean": 7.46, "tensor": [[7.49, -0.05, 0.09], [-0.04, 7.42, -0.03], [-0.07, 0.03, 7.46]]}, {"site": "O1", "mean": -2.54, "tensor": [[-3.27, -0.64, 0.96], [-0.74, -2.07, 0.42], [0.99, 0.42, -2.29]]}, {"site": "O2", "mean": -2.55, "tensor": [[-2.64, 0.54, -1.09], [0.57, -2.04, 0.66], [-1.04, 0.6, -2.97]]}, {"site": "O3", "mean": -2.53, "tensor": [[-1.71, 0.13, 0.11], [0.22, -3.5, -1.09], [0.11, -1.04, -2.39]]}], "infrared_active_frequencies_cm-1": [124, 133, 153, 214, 225, 238, 245, 255, 291, 301, 309, 326, 604, 610, 622], "permittivity_that_each_adds": [3.65, 2.24, 0.99, 1.34, 1.02, 0.71, 0.53, 0.0, 0.85, 1.49, 1.53, 1.55, 0.52, 0.51, 0.46], "other_optical_frequencies_cm-1": [53, 62, 132, 135, 142, 191, 431, 441, 450, 588, 591, 842], "highest_polar_longitudinal_frequency_cm-1": 766}, "measured": ["Measured on Sr2CoWO6 (I4/m): highest zone-centre phonon 850 cm⁻¹ (powder, 295 K, unpolarised Raman scattering).", "Measured on Sr2CoWO6 (I4/m): static permittivity 21.2 (ceramic, at 7.72 GHz).", "Measured on Sr(Co0.5W0.5)O3 (alloy, I4/m): static permittivity 21 (ceramic, microwave frequency)."], "structure": {"cell": {"a": 5.595, "b": 5.601, "c": 5.607, "alpha": 119.5, "beta": 90.37, "gamma": 119.93}, "sites": [["Sr", "2i", 0.2517, 0.4986, 0.7463], ["Co", "1a", 0, 0, 0], ["W", "1f", 0.5, 0, 0.5], ["O", "2i", 0.2243, 0.9924, 0.7031], ["O", "2i", 0.2674, 0.9499, 0.2039], ["O", "2i", 0.2888, 0.5213, 0.2874]], "relaxed_in": "r²SCAN+U (U = 2.3 eV on Co and 3 eV on W)", "starting_structure": "a calculated one from the Materials Project"}, "ground_state": {"method": "r²SCAN+U", "program": "dft", "energy_above_hull_meV_per_atom": 0, "magnetic_order": "antiferromagnetic"}, "notes_on_the_results": {"notes": ["Of the 17.4 that the ions add to the mean permittivity, 3.65 comes from the vibration at 124 cm⁻¹ (kinetic energy 62% Sr, 21% O and 15% W), 2.24 from that at 133 cm⁻¹ (65% Sr, 17% W and 13% O) and 1.55 from that at 326 cm⁻¹ (79% O and 19% W). The polar vibrations' mean frequency, weighted by what each adds and taken over inverse squares, is 180 cm⁻¹.", "The lowest optical vibration's kinetic energy is 95% O, and the highest one's 100% O.", "The structure's symmetry forbids piezoelectricity.", "For comparison, the crystal was relaxed again and calculated wholly in PBEsol, with a U of 3.32 eV on Co and 6.2 eV on W. Its volume there is 1.4% smaller. That gives a mean electronic permittivity of 5.13 and a static one of 23.6, with the lowest vibration at 55 cm⁻¹. That relaxation, and any run in PBEsol with phonons or Berry phases, count in this record's times, but not in its values.", "The remaining notes are on the crystal's structure and ground state.", "The crystal's relaxation began in space group I4/m with 10 atoms in the primitive cell, and didn't keep that symmetry."]}, "run_times": {"this_property": ["r²SCAN+U finite-difference Γ-point phonons with their ground state (20 atoms, 75 k-points, spin-polarised): 75 min on 16 vCPUs (AMD EPYC).", "r²SCAN+U single point with Berry-phase polarisation, 31 runs (20 atoms, 90 k-points, spin-polarised): 85 s to 2.7 min each on 16 vCPUs (AMD EPYC), summing to 70 min.", "HSE06 single point (20 atoms, 24 k-points, spin-polarised): 8.4 min on 16 vCPUs (AMD EPYC).", "HSE06 DFPT permittivity and Born charges with their ground state (20 atoms, 24 k-points, spin-polarised): 22 min on 32 vCPUs (AMD EPYC).", "PBEsol+U single point, 4 runs (20 atoms, spin-polarised): from 11 s (24 k-points, light settings) to 21 s (32 k-points) on 4 vCPUs (AMD EPYC), summing to 59 s.", "PBEsol+U search for the lowest filling of the orbitals, 2 runs (20 atoms, 12 k-points, spin-polarised, light settings): 8 to 69 s each on 4 vCPUs (AMD EPYC).", "PBEsol+U relaxation, 2 runs (20 atoms, spin-polarised): 25 s (32 k-points, 9 steps) and 29 s (168 k-points, 2 steps) on 16 vCPUs (AMD EPYC).", "PBEsol+U single point with band energies, 2 runs (20 atoms, 168 k-points, spin-polarised): 23 s (bands at 21 k-points) and 43 s (bands at 155 k-points) on 16 vCPUs (AMD EPYC).", "PBEsol+U DFPT Γ-point phonons, permittivity and Born charges with their ground state (20 atoms, 75 k-points, 144-point k-mesh for the field's response in a reduced basis, spin-polarised): 30 min on 16 vCPUs (AMD EPYC).", "Together these used 61 vCPU-hours."]}}